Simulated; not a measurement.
{"formula": "Mn2NiPd5", "space_group": "I4/mmm", "property": "magnetic ground state among collinear orders", "method": {"name": "r²SCAN", "program": "dft", "known_error": "On metals of V to Ni other than oxides and halides in our tests, it told rightly whether a magnet has a net moment or is an antiferromagnet in 82 of 96, made strong magnets' net moments 14% too large on average, and gave moments to 13 of 22 that have no magnetic order. Its competing phases and elements may have used any of our builds. Put on one zero, their energies agreed within 0.13 meV per atom in nine of ten, but about one magnetic run in fifty ended in another state."}, "notes": ["The moments are spins alone, and a site's is that within a sphere whose radius is about 0.4 of its atom's shortest bond.", "A label such as Pd1 counts that element's sites, in the structure's order.", "Moments that are too large can reverse the polarisation's sign, as they do in iron.", "In our tests r²SCAN made most magnetic metals' net moments too large, a few by over half. A weak moment can be several times too large, and even a large one may not be real."], "caution": "Some of these results are doubtful; see the notes after them.", "values": {"magnetic_order": "ferromagnetic", "kind_of_order_is_decided_in_this_method": true, "net_moment_μB_per_formula_unit": 10.51, "magnetisation_T": 1.07, "site_moments_μB": {"Mn": 4.1, "Ni": 0.94, "Pd1": 0.24, "Pd2": 0.3}, "spin_polarisation_at_fermi_level_percent": -60, "list_of_orders": [{"order": "parallel spins", "energy_meV_per_magnetic_atom": 0}, {"order": "spins opposed in none of the Mn–Mn pairs at 3.78 Å and 1/4 at 3.89 Å", "energy_meV_per_magnetic_atom": 22}, {"order": "parallel spins on Mn with Ni opposed", "energy_meV_per_magnetic_atom": 52}, {"order": "spins opposed in all of the Mn–Mn pairs at 3.78 Å and half at 3.89 Å", "energy_meV_per_magnetic_atom": 54}]}, "structure": {"cell": {"a": 5.499, "c": 7.561}, "sites": [["Mn", "4c", 0, 0.5, 0], ["Ni", "2a", 0, 0, 0], ["Pd", "2b", 0, 0, 0.5], ["Pd", "8f", 0.25, 0.25, 0.25]], "relaxed_in": "r²SCAN", "starting_structure": "a calculated one from the Alexandria database"}, "ground_state": {"method": "r²SCAN", "program": "dft", "energy_above_hull_meV_per_atom": 43}, "notes_on_the_results": {"notes": ["By their coarse meshes of k-points, the list's energies can be several meV off.", "The polarisation is averaged over about 0.1 eV, and is negative since it favours the minority spin.", "This is the lowest state found from eight collinear starts. The list's distances and energies, per Mn or Ni atom, are from rougher runs with fewer k-points, on the structure relaxed from parallel spins. With the two compared states relaxed and with the full k-points, the best other state of short period (spins opposed in all of the pairs at 3.78 Å and half at 3.89 Å) lies 55 meV per Mn or Ni atom higher. An order that turns over less often, as with two layers up and two down, or unevenly, as with one spin in four, lies closer to parallel spins, at +24 meV per Mn or Ni atom with the full k-points, but isn't counted as the best other state. The list leaves out further states, from +56 up."]}}